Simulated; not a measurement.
{"formula": "Co3Zn4", "space_group": "I4/mmm", "property": "Bader charges", "method": {"name": "r²SCAN, with Bader's analysis of the density", "program": "our DFT code", "known_error": "In our tests on over 100 crystals, our DFT code's and VASP's mean charges of an element differed by 0.01 e in the median, and by about 0.3 e at most, in perchlorates, where our DFT code's match a calculation with all the electrons."}, "notes": ["A Bader charge is not an oxidation state: in a salt it's usually smaller, and in an alloy it also counts how the atoms share the space.", "Our own script averages the atoms' charges, and gives any maximum of the density on a bond between two like atoms of a non-metal or metalloid to those atoms.", "The remaining notes are on the crystal's structure and ground state.", "r²SCAN puts the magnetic metals Cr, Fe and Co too low in energy beside many of their compounds, so one that has been made can seem unstable, most of all where that element is among its competing phases.", "r²SCAN can give a metal moments that are too large, or that the real one lacks, and can choose the wrong order."], "caution": "Some of these results are doubtful; see the notes after them.", "structure": {"cell": {"a": 2.682, "c": 24.156}, "sites": [["Co", "2a", 0, 0, 0], ["Co", "4e", 0, 0, 0.2792], ["Zn", "4e", 0, 0, 0.1502], ["Zn", "4e", 0, 0, 0.429]], "relaxed_in": "r²SCAN", "starting_structure": "a calculated one from the Alexandria database"}, "values": {"mean_charges_e": null}, "ground_state": {"method": "r²SCAN", "program": "our DFT code", "energy_above_hull_meV_per_atom": 70, "magnetic_order": "ferromagnetic"}, "notes_on_the_results": {"notes": ["A run for this analysis departs from the ground state's: the energy differs by over 25 meV per atom. So one of the two isn't converged, or they are in different states. For that reason its figures, which follow, don't count as the crystal's values.", "Bader charges, in e, as each element's mean: Co −0.05 and Zn +0.03.", "The atoms' regions have mean volumes, in Å³, of: Co 11.7 and Zn 12.9."]}, "run_times": {"this_property": ["Our DFT code, r²SCAN single point with Bader charges (7 atoms, 968 k-points, spin-polarised): 95 s on 4 vCPUs (AMD EPYC)."]}}